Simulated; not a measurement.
{"formula": "Ag2W2O7", "space_group": "P-1", "property": "spin–orbit splittings at the band edges", "method": {"name": "r²SCAN with spin–orbit coupling", "program": "dft", "known_error": "In our tests on 11 semiconductors with no atom heavier than tellurium, r²SCAN's split-off energies were typically 5% under the measured ones (in Carrier and Wei, arXiv:cond-mat/0403409), while its gaps are usually too narrow, and its spin splittings have had only one test against measurement (Sakano et al., arXiv:1205.3005)."}, "notes": ["The bands, and so the gap, were made self-consistent with spin–orbit coupling, with no atom moved.", "The crystal has an inversion, which with time reversal keeps every level twofold, so no band's spins are split.", "Coordinates of k are in the reciprocal axes of the conventional cell.", "The remaining notes are on the crystal's structure and ground state.", "r²SCAN puts Cu's and Ag's filled d levels too high, so such a compound's gap is typically 0.8 to 1.5 eV too narrow, and can close."], "caution": "The crystal's structure or ground state is in some doubt; see the notes after the results.", "structure": {"cell": {"a": 6.014, "b": 7.084, "c": 7.605, "alpha": 72.55, "beta": 85.53, "gamma": 76.52}, "sites": [["Ag", "2i", 0.2212, 0.2132, 0.2452], ["Ag", "2i", 0.2237, 0.835, 0.539], ["W", "2i", 0.2321, 0.2465, 0.7239], ["W", "2i", 0.2254, 0.7906, 0.046], ["O", "2i", 0.0733, 0.7865, 0.2954], ["O", "2i", 0.1075, 0.1426, 1.0018], ["O", "2i", 0.1654, 0.5052, 0.6983], ["O", "2i", 0.2771, 0.5361, 0.0686], ["O", "2i", 0.2987, 0.9016, 0.8046], ["O", "2i", 0.3424, 0.2271, 0.5051], ["O", "2i", 0.482, 0.816, 0.1536]], "relaxed_in": "r²SCAN", "starting_structure": "a measured one from the Crystallography Open Database"}, "values": {"r²SCAN_gap_without_the_coupling_eV": 1.81, "r²SCAN_gap_with_the_coupling_eV": 1.78, "valence_top_at": "near k = (−0.42, 0.08, 0.12)", "conduction_bottom_at": "Γ", "valence_spin_splitting_meV": 0, "valence_spin_splitting_coefficient_α_eV_Å": 0, "conduction_spin_splitting_meV": 0, "conduction_spin_splitting_coefficient_α_eV_Å": 0}, "ground_state": {"method": "r²SCAN", "program": "dft", "energy_above_hull_meV_per_atom": 0, "magnetic_order": "none"}, "notes_on_the_results": {"notes": ["Without the coupling, neither edge is a threefold level that lies clear of the other bands, so no split-off energy is given.", "The remaining notes are on the crystal's structure and ground state.", "The crystal's relaxation moved far from the starting structure."]}, "run_times": {"this_property": ["r²SCAN+SOC single point with band energies (22 atoms, 36 k-points, with a search for the band edges over many further k-points): 22 s on 16 vCPUs (AMD EPYC)."]}}